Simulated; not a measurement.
{"formula": "PbIn2GaBr5", "space_group": "Cmc2_1", "property": "Bader charges", "method": {"name": "r²SCAN+rVV10, with Bader's analysis of the density", "program": "our DFT code", "known_error": "In our tests on over 100 crystals, our DFT code's and VASP's mean charges of an element differed by 0.01 e in the median, and by about 0.3 e at most, in perchlorates, where our DFT code's match a calculation with all the electrons."}, "notes": ["Sites are numbered by element in the order of the structure's list, and are given only where an element's atoms differ by 0.05 e or more.", "A Bader charge is not an oxidation state: in a salt it's usually smaller, and in an alloy it also counts how the atoms share the space.", "Our own script averages the atoms' charges, and gives any maximum of the density on a bond between two like atoms of a non-metal or metalloid to those atoms.", "The values leave out spin–orbit coupling.", "The remaining notes are on the crystal's structure and ground state.", "Without spin–orbit coupling, the gap in r²SCAN+rVV10 of a compound of Pb, Bi or Po can be far wider than the real one, as it is in PbTe and Bi₂Te₃.", "With spin–orbit coupling a gap in r²SCAN+rVV10 is usually too narrow, so it needn't be nearer the real one than the gap without."], "caution": "The crystal's structure or ground state is in some doubt; see the notes after the results.", "values": {"mean_charges_e": {"Pb": 1.15, "In": 0.71, "Ga": 0.65, "Br": -0.64}, "charges_of_unlike_sites_e": {"Br1": -0.61, "Br2": -0.6, "Br3": -0.66, "Br4": -0.68, "Br5": -0.66}, "mean_basin_volumes_Å3": {"Pb": 25.7, "In": 31.2, "Ga": 27.2, "Br": 35.1}}, "structure": {"cell": {"a": 4.271, "b": 21.01, "c": 13.018}, "sites": [["Pb", "4a", 0, 0.2571, 0], ["In", "4a", 0, 0.0933, 0.2761], ["In", "4a", 0, 0.129, 0.6771], ["Ga", "4a", 0, 0.4384, 0.519], ["Br", "4a", 0, 0.1247, 0.9104], ["Br", "4a", 0, 0.2383, 0.3437], ["Br", "4a", 0, 0.3173, 0.6292], ["Br", "4a", 0, 0.4031, -0.0544], ["Br", "4a", 0, 0.4616, 0.2242]], "relaxed_in": "r²SCAN+rVV10", "starting_structure": "a calculated one from the Alexandria database"}, "ground_state": {"method": "r²SCAN+rVV10", "program": "our DFT code", "energy_above_hull_meV_per_atom": 106, "magnetic_order": "none"}, "notes_on_the_results": {"notes": ["The remaining notes are on the crystal's structure and ground state.", "The crystal's relaxation moved far from the starting structure."]}, "run_times": {"this_property": ["Our DFT code, r²SCAN+rVV10 single point with Bader charges (18 atoms, 81 k-points): 20 s on 16 vCPUs (Intel Xeon)."]}}